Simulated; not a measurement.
{"formula": "MgSn5Te6", "space_group": "C2/m", "property": "point defect", "of": {"defect": "Sn vacancy", "site": ["Sn", "4h", 0, 0.166, 0.5]}, "method": {"name": "HSE06 supercell at one k-point, with the atoms held where r²SCAN+rVV10 left them after a search in PBEsol, and corrected for its size", "program": "VASP 6.6.1, with our DFT code for the band gap and the permittivities, and pydefect 0.10.1 for the correction"}, "notes": ["At a charge of 0 or above, the vacancy's holes can bond the anions around it in many ways. So further starting structures brought those anions together, or moved one towards the empty site. The most promising new structures, if any, were also relaxed in r²SCAN+rVV10, and count where it finds them clearly lower. A still lower one isn't ruled out.", "A shallow level's depth isn't the hybrid's own, since the model takes its mass and permittivity from the study in r²SCAN."], "caution": "Some of these results are doubtful; see the notes after them.", "structure": {"cell": {"a": 7.681, "b": 13.292, "c": 7.7, "beta": 109.5}, "sites": [["Mg", "2a", 0, 0, 0], ["Sn", "2d", 0, 0.5, 0.5], ["Sn", "4g", 0, 0.3329, 0], ["Sn", "4h", 0, 0.166, 0.5], ["Te", "4i", 0.2407, 0, 0.7546], ["Te", "8j", 0.2408, 0.1602, 0.2406]], "relaxed_in": "r²SCAN+rVV10", "starting_structure": "a calculated one from the Alexandria database"}, "values": {"host_band_gap_eV": 0.38, "stable_charges": [0, -1, -2], "transition_levels": [{"charges": "0/-1", "above_valence_band_eV": 0.0, "below_conduction_band_eV": 0.38, "kind": "shallow acceptor"}, {"charges": "-1/-2", "above_valence_band_eV": 0.0, "below_conduction_band_eV": 0.38, "kind": "shallow acceptor"}]}, "ground_state": {"method": "r²SCAN+rVV10", "program": "our DFT code", "energy_above_hull_meV_per_atom": 20, "magnetic_order": "none"}, "notes_on_the_results": {"notes": ["Charges from +2 to −2 were calculated, in a supercell of 48 atoms whose images lie 11.7 Å apart. There, at one mean-value k-point, away from Γ, VASP relaxed 23 defect structures with PBEsol, and then, with r²SCAN+rVV10, the best at each charge that the defect held. A relaxation stops, often at its first step in the second functional, once it is predicted to gain under 4 meV more in the first or 8 meV in the second, and that gain is counted. One that runs out of steps may have up to 50 meV left. The size correction (after Kumagai and Oba) uses a static permittivity of over 200, from our DFT code's perturbation theory with r²SCAN. That functional gives this crystal a direct gap of only 0.47 eV, so the permittivity is a rough one, from a coarse k-mesh that avoids the points of high symmetry. Of three sites it is on the one that is lowest at a charge of −2, by 0.29 and 0.30 eV in PBEsol. Its other charges were started only there, and on another site its levels may differ.", "VASP then ran HSE06 on two of the defect's structures and on the perfect cell, with the atoms held. Those are the states that were stable in r²SCAN or might become so, and the hybrid hasn't tested any other charge. The valence-band top is the perfect cell's highest level, moved by r²SCAN's step from its k-point to the true top, and the gap of 0.4 eV is HSE06's by our DFT code. These values leave out spin–orbit coupling, which narrows the ground state's gap by 0.05 eV.", "As the Fermi level rises through the gap, the defect's charge goes from 0 to −1, then −2. (0/−1) is shallow: no deeper state of its hole was found, and a hydrogen-like model with a calculated band mass of 0.11 free-electron masses binds it by under 0.01 eV. (−1/−2) is shallow: no deeper state of its hole was found, and a hydrogen-like model with a calculated band mass of 0.11 free-electron masses binds it by under 0.01 eV. No positive state was found to be stable in the gap.", "Counting from the valence-band top, the study from r²SCAN+rVV10's energies, in the same gap, has (0/−1) shallow, under 0.01 eV from the valence-band top by a hydrogen-like model; (−1/−2) shallow, under 0.01 eV from the valence-band top by a hydrogen-like model.", "At a charge of −2, its 6 nearest Te (at first 3.12 to 3.26 Å away) move by under 0.05 Å on average.", "In HSE06 some of the charge is in a band at a charge of −1, so that state is left out.", "These further numbers aren't settled. A state at a charge of −1 isn't counted, since some of the charge is in a band. If it is counted, then by HSE06's own states, at −1 and −2, (−1/−2) lies 0.52 eV inside the valence band. The energy of so spread a hole depends on the cell. At its one k-point, the perfect crystal's highest filled level lies 0.65 eV below the valence-band top, and the hole gains up to 0.09 eV by exchange with itself.", "With so narrow a gap in r²SCAN the bands are far from parabolic, so the band mass is rough, and so is a shallow level's depth.", "The remaining notes are on the crystal's structure and ground state.", "In r²SCAN+rVV10, a gap as narrow as this crystal's is often half the real one, or less."], "on_the_method": {"known_error": "This sort of defect wasn't checked systematically, but donors' levels deeper than 0.1 eV were 0.3 eV from measured ones on average, and anion vacancies' 0.5 eV."}}, "run_times": {"this_property": ["Our DFT code, r²SCAN single point, 2 runs (12 atoms): 15 s (3×3×3 k-mesh) and 33 s (96 k-points) on 4 vCPUs (Intel Xeon).", "Our DFT code, r²SCAN single point with band energies, 2 runs (12 atoms, 4×4×4 k-mesh): 13 s (bands at 95 k-points) and 14 s (bands at 58 k-points) on 16 vCPUs.", "Our DFT code, r²SCAN single point with band energies, 2 runs (12 atoms): 27 s (63 k-points, bands at 4 k-points) and 33 s (4×4×4 k-mesh, bands at 22 k-points) on 4 vCPUs (Intel Xeon).", "Our DFT code, HSE06 single point with band energies, 2 runs (12 atoms, 36 k-points): 3.5 min (bands at 6 k-points) and 5.2 min (bands at 5 k-points) on 16 vCPUs (Intel Xeon).", "Our DFT code, r²SCAN DFPT permittivity and Born charges with their ground state (12 atoms, 3×3×3 k-mesh): 4.3 min on 16 vCPUs (Intel Xeon).", "Our DFT code, r²SCAN DFPT Γ-point phonons with their ground state (12 atoms, 3×3×3 k-mesh): 57 s on 16 vCPUs (Intel Xeon).", "pydefect, finite-size charge corrections, 14 runs: 2 to 4 s each on 4 vCPUs (AMD EPYC), summing to 37 s.", "Its runs, timed or not, include those on the perfect crystal, and the semilocal search for the defect's structures."]}}